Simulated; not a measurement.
{"formula": "CsInCl3", "space_group": "I4/m", "property": "the gap in a hybrid whose exact exchange follows the crystal's screening at every distance", "method": {"name": "a range-separated dielectric-dependent hybrid, starting from the crystal as relaxed in r²SCAN+rVV10", "program": "dft", "run_in": "DD-RSH-CAM with spin–orbit coupling", "in_general": "DD-RSH-CAM (Chen et al., 2018, Phys. Rev. Materials 2, 073803) has full exact exchange at short range, and at long range a share 1/ε∞, by r²SCAN. Elements beyond Ni bring spin–orbit coupling, except beside some lanthanides. Zero-point motion is omitted. On 37 semiconductors without O or Cu, at measured cells, its mean error was 0.16 eV, and plain HSE06's 0.22. Many oxides' gaps are 0.5 to 1 eV too wide. The DFT code gives the permittivity, the screening and the levels. Our own scripts fit the range, and find the band edges, taking levels between the k-mesh's points from a like hybrid of shorter range."}, "values": {"band_gap_by_DD-RSH-CAM_in_eV": 3.61, "excess_of_the_least_direct_gap_over_the_band_gap_by_DD-RSH-CAM_in_eV": 0.11, "electronic_permittivity_by_r²SCAN": 3.59, "inverse_range_of_the_screening_in_Å⁻¹": 1.19}, "structure": {"cell": {"a": 16.86, "c": 10.983}, "sites": [["Cs", "4d", 0, 0.5, 0.25], ["Cs", "16i", 0.1095, 0.2113, 0.2206], ["In", "2a", 0, 0, 0], ["In", "2b", 0, 0, 0.5], ["In", "8h", 0.0915, 0.6927, 0], ["In", "8h", 0.2451, 0.4165, 0], ["Cl", "4e", 0, 0, 0.2704], ["Cl", "8h", 0.048, 0.8358, 0], ["Cl", "8h", 0.0513, 0.3523, 0], ["Cl", "8h", 0.1368, 0.5521, 0], ["Cl", "8h", 0.2349, 0.7394, 0], ["Cl", "8h", 0.3631, 0.5619, 0], ["Cl", "16i", 0.0929, 0.698, 0.2328]], "relaxed_in": "r²SCAN+rVV10", "starting_structure": "a calculated one from the Open Quantum Materials Database"}, "notes_on_the_results": {"notes": ["The DFT code calculated the crystal as relaxed in r²SCAN+rVV10, with no atom moved, and made its orbitals self-consistent in the dielectric-dependent hybrid DD-RSH-CAM. Here its share of exact exchange falls from 100% at short range to 27.9% at long range, and the rest is PBE's. The share is half way down when two electrons are 0.40 Å apart.", "The share at long range is the inverse of the electronic permittivity, which by perturbation theory in r²SCAN is 3.59, the mean of the principal values 3.58, 3.58 and 3.60.", "The inverse range, μ = 1.19 Å⁻¹, is fitted to the screening, as calculated at 3572 wavevectors in the random-phase approximation on r²SCAN's bands.", "Band gap in DD-RSH-CAM, with spin–orbit coupling: 3.61 eV, indirect, from the zone-boundary point k = (0.5, 0.5, 0) to the zone-boundary point k = (0.5, 0, 0.5). The least direct gap is 3.72 eV, at the zone-boundary point k = (0.5, 0, 0.5). Without the coupling the band gap is the same. Here k is in the reciprocal axes of the conventional cell."]}, "run_times": {"this_calculation": ["r²SCAN DFPT permittivity and Born charges with their ground state (50 atoms, 3×3×3 k-mesh, further k-points of its own for the field's response): 51 s on 16 vCPUs (AMD EPYC).", "RPA@r²SCAN dielectric matrix at one q-point with its ground state (50 atoms, 1 k-point, 6,512 empty bands, 100 eV screening cutoff): 16 min on 16 vCPUs (AMD EPYC).", "DD-RSH-CAM single point (50 atoms, 3 k-points): 3.0 min on 32 vCPUs (AMD EPYC).", "DD-RSH-CAM's screened stand-in single point with band energies (50 atoms, 3 k-points, bands at 4 k-points): 5.8 min on 32 vCPUs (AMD EPYC).", "r²SCAN+SOC single point with band energies (50 atoms, 4 k-points, with a search for the band edges over many further k-points): 64 s on 16 vCPUs (AMD EPYC).", "DD-RSH-CAM+SOC single point (50 atoms, 3 k-points): 62 min on 32 vCPUs (AMD EPYC).", "DD-RSH-CAM's screened stand-in+SOC single point with band energies (50 atoms, 3 k-points, bands at 2 k-points): 1.8 h on 32 vCPUs (AMD EPYC).", "Together these used 101 vCPU-hours."]}}